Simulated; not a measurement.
{"formula": "TiV2W", "space_group": "Fm-3m", "property": "magnetic ground state among collinear orders", "method": {"name": "r²SCAN", "program": "dft", "known_error": "On metals of V to Ni other than oxides and halides in our tests, it told rightly whether a magnet has a net moment or is an antiferromagnet in 82 of 96, made strong magnets' net moments 14% too large on average, and gave moments to 13 of 22 that have no magnetic order. Its competing phases and elements may have used any of our builds. Put on one zero, their energies agreed within 0.13 meV per atom in nine of ten, but about one magnetic run in fifty ended in another state."}, "notes": ["The moments are spins alone, and a site's is that within a sphere whose radius is about 0.4 of its atom's shortest bond.", "The values with spin–orbit coupling rest on a further run, with no atom moved and the spins started along c. All the others leave it out.", "Moments that are too large can reverse the polarisation's sign, as they do in iron.", "In our tests r²SCAN made most magnetic metals' net moments too large, a few by over half. A weak moment can be several times too large, and even a large one may not be real."], "caution": "Some of these results are doubtful; see the notes after them.", "structure": {"cell": {"a": 6.214}, "sites": [["Ti", "4a", 0, 0, 0], ["V", "8c", 0.25, 0.25, 0.25], ["W", "4b", 0.5, 0.5, 0.5]], "relaxed_in": "r²SCAN", "starting_structure": "a calculated one from the Alexandria database"}, "values": {"magnetic_order": "ferromagnetic", "kind_of_order_is_decided_in_this_method": true, "net_moment_μB_per_formula_unit": 2.76, "magnetisation_T": 0.54, "site_moments_μB": {"Ti": 0.66, "V": 1.05, "W": -0.43}, "spin_polarisation_at_fermi_level_percent": -42, "with_spin_orbit": {"sizes_of_spin_moments_μB": {"Ti": 0.66, "V": 1.05, "W": 0.43}, "net_spin_moment_μB_per_formula_unit": 2.77}, "without_it_on_the_same_k_points": {"sizes_of_spin_moments_μB": {"Ti": 0.66, "V": 1.05, "W": 0.44}, "net_spin_moment_μB_per_formula_unit": 2.77}, "list_of_orders": [{"order": "parallel spins", "energy_meV_per_magnetic_atom": 0}, {"order": "spins opposed in half of the V–V pairs at 3.11 Å (0.1 μB on Ti and no moment on W)", "energy_meV_per_magnetic_atom": 27}, {"order": "spins opposed in all of the V–V pairs at 3.11 Å (no moment on Ti and no moment on W)", "energy_meV_per_magnetic_atom": 29}]}, "ground_state": {"method": "r²SCAN", "program": "dft", "energy_above_hull_meV_per_atom": 24}, "notes_on_the_results": {"notes": ["By their coarse meshes of k-points, the list's energies can be several meV off.", "The polarisation is averaged over about 0.1 eV, and is negative since it favours the minority spin.", "The opposed moments on W are too small to count in the order's name, and over 0.5 μB they would make it ferrimagnetic.", "This is the lowest state found from 13 collinear starts. The list's distances and energies, per Ti or V atom, are from rougher runs with fewer k-points, on the structure relaxed from parallel spins. With the two compared states relaxed and with the full k-points, the best other state (spins opposed in 1/4 of the Ti–V pairs at 2.69 Å and half of V–V at 3.11 Å) lies 23 meV per Ti or V atom higher. The list leaves out further states, from +31 up."]}}